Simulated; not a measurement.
{"formula": "BaEu2PtO5", "space_group": "P-4b2", "property": "optical response and colour of a metal", "method": {"name": "r²SCAN", "program": "dft", "known_error": "In our tests on 21 metals, its reflectance near 633 nm missed the measured one by 4 percentage points in the median, but by 19 to 28 in copper, TiN and AuAl₂, and in an earlier test by 38 in VN."}, "notes": ["The spectrum is that of independent particles, without local fields or spin–orbit coupling. The free electrons' damping isn't calculated, but taken as 0.1 eV. The transitions between bands are smeared by 0.1 eV, and their lifetimes, which would smooth peaks and dips, are left out.", "A reflectance is a flat surface's at normal incidence, and the colour is that of its mirror reflection in daylight. They and ε are means over polarisations. The film is free-standing and has that mean ε, and the sunlight is AM1.5G. The sphere is far smaller than the wavelength, and a value for a range is a mean over photon energy.", "These are the figures of the magnetic order that is given, and can change much with that order. The plasma energy and colour can be far off if the moments are false. r²SCAN misplaces the f levels of Eu, so the transitions from or to them are unreliable.", "The lowest plasmon is taken as the first energy at which ε₁ rises through zero with an ε₂ under 2, or under 5 if that zero is sharp.", "The remaining notes are on the crystal's structure and ground state.", "r²SCAN can make the volume of a compound of divalent Eu 5% too small. It also binds trivalent Eu too weakly, by about 0.6 eV for each Eu atom beyond its usual error, in our test against measurement.", "r²SCAN can choose the wrong magnetic order in a metal."], "caution": "The crystal's structure or ground state is in some doubt; see the notes after the results.", "values": {"unscreened_plasma_energy_of_free_electrons_eV": 0.62, "least_unscreened_plasma_energy_over_polarisations_eV": 0.47, "polarisation_of_plasmon_and_onset": "along c", "lowest_plasmon_eV": null, "interband_onset_eV": null, "reflectance_percent": {"450 nm": 15, "550 nm": 15, "633 nm": 14, "650 nm": 13}, "permittivity_at_633_nm": {"ε1": 4.8, "ε2": 0.62}, "interband_ε2": {"0.5 eV": 12, "0.75 eV": 5.1, "1 eV": 2.7, "1.25 eV": 2.0, "1.5 eV": 1.2, "2 eV": 0.68, "3 eV": 0.34, "5 eV": 2.3}, "colour_CIELAB": {"L*": 45, "a*": -1, "b*": 0, "C*": 1}, "sunlight_absorbed_by_an_opaque_piece_percent": 84, "daylight_through_a_10_nm_film_percent": 87, "width_of_hyperbolic_range_eV": 0.0, "absorption_of_a_small_sphere_in_water_um2_per_um3": {"400 to 700 nm": 2.6, "700 to 1350 nm": 5.1}, "mean_interband_ε2_from_800_to_2500_nm": 3.9}, "structure": {"cell": {"a": 6.7, "c": 5.905}, "sites": [["Ba", "2a", 0, 0, 0], ["Eu", "4h", 0.1767, 0.6767, 0.5], ["Pt", "2c", 0, 0.5, 0], ["O", "2b", 0, 0, 0.5], ["O", "8i", 0.1392, 0.3571, 0.2495]], "relaxed_in": "r²SCAN", "starting_structure": "a measured one from the Crystallography Open Database"}, "ground_state": {"method": "r²SCAN", "program": "dft", "energy_above_hull_meV_per_atom": 0, "magnetic_order": "ferromagnetic"}, "notes_on_the_results": {"notes": ["The DFT code found the electrons' ground state again for the spectrum, with its own PAW datasets, at the structure that an earlier build had relaxed. The spectrum's ε₁ includes, at each photon energy, the part from the empty bands above those that are summed, and from the atoms' cores where their datasets allow that.", "The free electrons' plasma energy is 0.62 eV (0.5 across c and 0.9 along c). The plasmon is given for light polarised along c, where the crystal conducts best. That polarisation's ε₁ first rises through zero at 0.86 eV, but with an ε₂ of 3.5 that is too damped to count as a plasmon. With such a loss a zero counts only if its width is under a fifth of its energy, and this one's width is 0.52 eV. That polarisation has no plasmon up to 24 eV.", "Up to 8 eV, the mean ε₂ of the transitions between bands has local peaks of 0.96 at 2.3 eV, 6.8 at 6.1 eV and 7.3 at 7.2 eV. For light polarised along c, the ε₂ of the transitions between bands is already over 1 at 0.3 eV, the lowest energy that is looked at, so no onset is given. But it falls under 1 higher up. Counting only energies below 5 eV, it stays there longest from 1.52 eV, and that stretch ends at 3.44 eV.", "At 633 nm, depending on the polarisation, it reflects 15% across c and 12% along c, a contrast of 3 points.", "Between 0.5 and 5 eV, a small sphere of it in water absorbs with its most prominent peak at 0.76 eV, where its cross-section for each volume is 11 μm² per μm³ and ε is −1.8 + 4.4i for the polarisation that absorbs most. The sphere's plasmon needs ε₁ near −3.5 and a small ε₂.", "From 0.40 eV to 0.86 eV, ε₁ is negative for one polarisation and positive for another. But to count as hyperbolic it has to be larger in size than ε₂ in both, and no such range is 0.05 eV wide. Within that stretch it comes nearest at 0.53 eV, where ε is 5.1 + 9.1i across c and −9.1 + 17i along c.", "The remaining notes are on the crystal's structure and ground state.", "The crystal's structure is within 0.1 Å of space group P4/mbm.", "Its Eu has a moment of about 6 μB, which marks it as trivalent, or nearly so. The real trivalent ion has no moment in its ground state, since its orbital moment, which is left out here, cancels its spin. r²SCAN also puts its one empty majority-spin 4f level at or just above the Fermi level, which closes any real gap or makes it far too narrow.", "r²SCAN puts europium's filled 4f states too high, which often closes a gap, and then makes its magnetic order unreliable. In that functional the crystal's electrons nearly fill whole bands, so the real one may well be a semiconductor."]}, "run_times": {"this_property": ["r²SCAN single point with independent-particle optics (18 atoms, 384 k-points, 149 empty bands, k·p interpolation between 96 of the k-points, spin-polarised): 3.3 min on 16 vCPUs (Intel Xeon)."]}}